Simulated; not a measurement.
{"formula": "LiGaTe2", "space_group": "I-42d", "property": "infrared spectrum", "method": {"name": "r²SCAN+rVV10, from the harmonic vibrations at Γ and the Born charges, with the response to a field in r²SCAN", "program": "dft", "known_error": "In our tests of r²SCAN on 200 measured infrared and Raman lines of 41 crystals, half of the frequencies were within 1.6% and nine in ten within 7%, soft ones worst, but no intensity was compared with a measurement."}, "notes": ["By symmetry, the optical modes are A1 + 3B1, seen in Raman spectra alone; 3B2 + 6E, seen in both Raman and infrared spectra; and 2A2, seen in neither.", "Only a few kinds of bond are examined in naming a mode's motion, so it may also stretch others.", "The lines are at their harmonic, transverse frequencies. Stability away from Γ wasn't calculated. Intensities are areas, averaged over directions and for a mole of the formula as it's written. A relative one has the largest as 100, and is null where symmetry forbids the line. Brackets give the direction of the field that is absorbed. Only the main shares of the kinetic energy are given.", "The values leave out spin–orbit coupling.", "The remaining notes are on the crystal's structure and ground state.", "The gap in r²SCAN+rVV10 is typically 20 to 30% too narrow, by our tests.", "With spin–orbit coupling a gap in r²SCAN+rVV10 is usually too narrow, so it needn't be nearer the real one than the gap without."], "values": {"infrared_active_lines": 9, "strongest_line_cm-1": 324, "its_intensity_km_per_mol": 364, "total_intensity_km_per_mol": 847, "highest_polar_longitudinal_frequency_cm-1": 345, "lines": [{"frequency_cm-1": 49, "symmetry": "E (⊥ c)", "relative_intensity": 0, "raman_active": true, "kinetic_energy": "Te 88%"}, {"frequency_cm-1": 76, "symmetry": "B2 (∥ c)", "relative_intensity": 3, "raman_active": true, "kinetic_energy": "Te 74%, Ga 22%"}, {"frequency_cm-1": 77, "symmetry": "E (⊥ c)", "relative_intensity": 1, "raman_active": true, "kinetic_energy": "Te 68%, Ga 31%"}, {"frequency_cm-1": 87, "symmetry": "B1", "relative_intensity": null, "raman_active": true, "kinetic_energy": "Te 73%, Ga 22%"}, {"frequency_cm-1": 96, "symmetry": "A2", "relative_intensity": null, "raman_active": false, "kinetic_energy": "Te 100%"}, {"frequency_cm-1": 120, "symmetry": "A1", "relative_intensity": null, "raman_active": true, "kinetic_energy": "Te 100%"}, {"frequency_cm-1": 143, "symmetry": "A2", "relative_intensity": null, "raman_active": false, "kinetic_energy": "Te 100%"}, {"frequency_cm-1": 194, "symmetry": "B2 (∥ c)", "relative_intensity": 33, "raman_active": true, "kinetic_energy": "Ga 57%, Te 43%", "motion": "stretches Ga–Te"}, {"frequency_cm-1": 200, "symmetry": "E (⊥ c)", "relative_intensity": 34, "raman_active": true, "kinetic_energy": "Ga 62%, Te 38%", "motion": "stretches Ga–Te"}, {"frequency_cm-1": 202, "symmetry": "B1", "relative_intensity": null, "raman_active": true, "kinetic_energy": "Ga 75%, Te 24%", "motion": "stretches Ga–Te"}, {"frequency_cm-1": 210, "symmetry": "E (⊥ c)", "relative_intensity": 27, "raman_active": true, "kinetic_energy": "Ga 78%, Te 22%", "motion": "stretches Ga–Te"}, {"frequency_cm-1": 308, "symmetry": "B2 (∥ c)", "relative_intensity": 28, "raman_active": true, "kinetic_energy": "Li 94%", "motion": "stretches Li–Te"}, {"frequency_cm-1": 321, "symmetry": "E (⊥ c)", "relative_intensity": 6, "raman_active": true, "kinetic_energy": "Li 97%", "motion": "stretches Li–Te"}, {"frequency_cm-1": 323, "symmetry": "B1", "relative_intensity": null, "raman_active": true, "kinetic_energy": "Li 95%", "motion": "stretches Li–Te"}, {"frequency_cm-1": 324, "symmetry": "E (⊥ c)", "relative_intensity": 100, "raman_active": true, "kinetic_energy": "Li 96%", "motion": "stretches Li–Te"}]}, "structure": {"cell": {"a": 6.335, "c": 11.754}, "sites": [["Li", "4a", 0, 0, 0], ["Ga", "4b", 0, 0, 0.5], ["Te", "8d", 0.2654, 0.25, 0.125]], "relaxed_in": "r²SCAN+rVV10", "starting_structure": "a calculated one from the Materials Project"}, "ground_state": {"method": "r²SCAN+rVV10", "program": "dft", "energy_above_hull_meV_per_atom": 0, "magnetic_order": "none"}, "notes_on_the_results": {"notes": ["The Born charges, as means over directions and each element's atoms, are 0.98 for Li, 2.51 for Ga and −1.75 for Te. A line's dipole needn't follow from the mean Born charges, since their principal values run from −2.16 to −1.50 for Te."]}, "run_times": {"this_property": ["r²SCAN+rVV10 finite-difference Γ-point phonons with their ground state (8 atoms, 75 k-points): 34 s on 16 vCPUs (AMD EPYC).", "r²SCAN DFPT permittivity and Born charges with their ground state (8 atoms, 75 k-points, further k-points of its own for the field's response): 29 s on 4 vCPUs (Intel Xeon 6975P-C).", "Together these used 11 vCPU-minutes."]}}